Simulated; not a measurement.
{"formula": "SrPdAl2", "space_group": "Cmcm", "property": "electric field gradients and quadrupole couplings", "method": {"name": "r²SCAN", "program": "our DFT code", "known_error": "In our tests on 74 crystals, 83 quadrupole couplings of various elements lay typically 10% from the measured ones, and within 25% four times in five, though small ones can be far off."}, "notes": ["The gradients are for atoms at rest. Vzz is the tensor's principal value of largest size. A coupling is the size of eQVzz/h, for the isotope's tabulated quadrupole moment Q (Stone, IAEA, INDC(NDS)-0833, 2021).", "The gradient at Pd is what is left of large parts that cancel. In our repeats of gradients over 0.3 × 10²¹ V/m² that passed our other checks, our DFT code's and VASP's sizes differed by over a quarter at 3 of 36 sites of Pd and 12 of 55 of Pt."], "caution": "Some of these results are doubtful; see the notes after them.", "structure": {"cell": {"a": 4.25, "b": 11.414, "c": 7.428}, "sites": [["Sr", "4c", 0, 0.0457, 0.25], ["Pd", "4c", 0, 0.7764, 0.25], ["Al", "8f", 0, 0.3179, 0.0619]], "relaxed_in": "r²SCAN", "starting_structure": "a calculated one from the Alexandria database"}, "values": {"sites": {"Sr": {"Vzz_1e21_V_per_m2": -6.56, "asymmetry": 0.93, "isotope": "87Sr", "quadrupole_coupling_size_MHz": 48.4, "highest_NQR_line_MHz": 7.47}, "Pd": {"Vzz_1e21_V_per_m2": 8.51, "asymmetry": 0.24, "isotope": "105Pd", "quadrupole_coupling_size_MHz": 136, "highest_NQR_line_MHz": 40.3}, "Al": {"Vzz_1e21_V_per_m2": 2.75, "asymmetry": 0.01, "Vzz_axis": "at 72° to its shortest bond (to Pd)", "isotope": "27Al", "quadrupole_coupling_size_MHz": 9.73, "highest_NQR_line_MHz": 2.92}}}, "ground_state": {"method": "r²SCAN", "program": "our DFT code", "energy_above_hull_meV_per_atom": 0, "magnetic_order": "none"}, "notes_on_the_results": {"notes": ["Among the atoms of Al, Vzz lies along 2 different directions.", "By Löwdin's projections, Al's p orbital along the axis of Vzz holds 0.72 electrons, and the two across it 0.77 each on average. These counts move charge from anions to cations, so they compare only between sites with like neighbours, and to about 0.03 electron. In our tests an imbalance of under 0.2 electron followed the gradient poorly.", "At Sr and Pd, a coarser mesh of k-points may change the gradient by up to a quarter, or by 0.04 × 10²¹ V/m² where it is small.", "Where the asymmetry is near 1, Vzz's sign and axis say little."]}, "run_times": {"this_property": ["Our DFT code, r²SCAN single point with electric field gradients, 2 runs (8 atoms): 9 s (1,120 k-points) and 15 s (2,240 k-points) on 16 vCPUs (AMD EPYC).", "Our DFT code, r²SCAN single point (8 atoms, 540 k-points): 24 s on 4 vCPUs (AMD EPYC).", "Together these used 8.0 vCPU-minutes."]}}